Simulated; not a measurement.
{"formula": "Pd2IrTe4", "space_group": "C2/m", "property": "Bader charges", "method": {"name": "r²SCAN, with Bader's analysis of the density", "program": "our DFT code", "known_error": "In our tests on over 100 crystals, our DFT code's and VASP's mean charges of an element differed by 0.01 e in the median, and by about 0.3 e at most, in perchlorates, where our DFT code's match a calculation with all the electrons."}, "notes": ["Sites are numbered by element in the order of the structure's list, and are given only where an element's atoms differ by 0.05 e or more.", "A Bader charge is not an oxidation state: in a salt it's usually smaller, and in an alloy it also counts how the atoms share the space.", "Our own script averages the atoms' charges, and gives any maximum of the density on a bond between two like atoms of a non-metal or metalloid to those atoms.", "Electrons between the atoms, as in an electride, count as an atom's unless the density has a maximum there.", "The values leave out spin–orbit coupling."], "values": {"mean_charges_e": {"Pd": -0.11, "Ir": -0.37, "Te": 0.15}, "charges_of_unlike_sites_e": {"Te1": 0.19, "Te2": 0.11}, "mean_basin_volumes_Å3": {"Pd": 18.3, "Ir": 19.8, "Te": 26.2}}, "structure": {"cell": {"a": 12.983, "b": 4.121, "c": 6.893, "beta": 119.02}, "sites": [["Pd", "4i", 0.2685, 0, 0.2959], ["Ir", "2a", 0, 0, 0], ["Te", "4i", 0.1093, 0, 0.4471], ["Te", "4i", 0.3689, 0, 0.0183]], "relaxed_in": "r²SCAN", "starting_structure": "a calculated one from the Alexandria database"}, "ground_state": {"method": "r²SCAN", "program": "our DFT code", "energy_above_hull_meV_per_atom": 91, "magnetic_order": "none"}, "run_times": {"this_property": ["Our DFT code, r²SCAN single point with Bader charges (7 atoms, 560 k-points): 12 s on 16 vCPUs (AMD EPYC)."]}}